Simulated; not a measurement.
{"formula": "BiSbTe3", "space_group": "P2/m", "property": "dielectric response", "method": {"name": "r²SCAN perturbation theory for the field, and r²SCAN+rVV10 finite displacements for the vibrations, at 0 K", "program": "dft", "known_error": "In our tests of r²SCAN on salts of Pb or Bi, without spin–orbit coupling, the static permittivity was typically 17% from the measured one and up to 68% (12 crystals), and the electronic permittivity was typically 26% too low where it was over 10 (6 crystals)."}, "notes": ["The indices and the reflectance, at normal incidence, hold well below the gap and above the vibrations, and the polarisability is by Clausius and Mossotti's relation. A single permittivity is a mean over directions, and the single index and the reflectance follow from the mean electronic permittivity. The principal indices are listed lowest first, and the birefringence is their spread.", "Tensors have x along a and y in the plane of a and b, and a Born tensor is that of the atom at its site's listed position, with a row for each direction of the field. An element's sites are numbered in the structure's order.", "The listed frequencies are harmonic, at Γ and transverse, with each degenerate set given once. Stability away from Γ wasn't calculated.", "The remaining notes are on the crystal's structure and ground state.", "The ground state's two gaps alone don't show whether spin–orbit coupling has inverted the bands.", "Without spin–orbit coupling, the gap in r²SCAN+rVV10 of a compound of Pb, Bi or Po can be far wider than the real one, as it is in PbTe and Bi₂Te₃.", "With spin–orbit coupling a gap in r²SCAN+rVV10 is usually too narrow, unless the bands are inverted, so it needn't be nearer the real one than the gap without."], "caution": "Some of these results are doubtful; see the notes after them.", "structure": {"cell": {"a": 7.521, "b": 4.338, "c": 10.715, "beta": 103.49}, "sites": [["Bi", "2m", 0.3964, 0, 0.1946], ["Sb", "2n", 0.1015, 0.5, 0.8087], ["Te", "1a", 0, 0, 0], ["Te", "1e", 0.5, 0.5, 0], ["Te", "2m", 0.207, 0, 0.6467], ["Te", "2n", 0.2762, 0.5, 0.3593]], "relaxed_in": "r²SCAN+rVV10", "starting_structure": "an ordered model of a disordered alloy, made by putting other elements into a structure from the Materials Project or the Crystallography Open Database and relaxing it with the learned potential PET-OMat"}, "values": {"static_permittivity": 107, "electronic_permittivity": 29.4, "ionic_permittivity": 77.5, "refractive_index": 5.42, "principal_refractive_indices": [4.551, 5.787, 5.82], "birefringence": 1.268, "reflectance_below_the_gap": 0.474, "electronic_polarisability_Å3_per_formula_unit": 36.7, "static_permittivity_tensor": [[145, 0, 1.3], [0, 150, 0], [1.3, 0, 26.1]], "electronic_permittivity_tensor": [[33.5, 0, -0.2], [0, 33.9, 0], [-0.2, 0, 20.7]], "born_charges_e": [{"site": "Bi", "mean": 6.26, "tensor": [[8.42, 0, -0.28], [0, 7.5, 0], [-0.21, 0, 2.88]]}, {"site": "Sb", "mean": 6.6, "tensor": [[7.74, 0, 0.3], [0, 8.75, 0], [0.17, 0, 3.31]]}, {"site": "Te1", "mean": -5.55, "tensor": [[-6.0, 0, -0.03], [0, -6.38, 0], [0.14, 0, -4.25]]}, {"site": "Te2", "mean": -5.51, "tensor": [[-6.33, 0, 0.12], [0, -5.96, 0], [-0.1, 0, -4.22]]}, {"site": "Te3", "mean": -3.73, "tensor": [[-4.84, 0, 0.17], [0, -5.55, 0], [0.13, 0, -0.79]]}, {"site": "Te4", "mean": -3.61, "tensor": [[-5.15, 0, -0.23], [0, -4.53, 0], [-0.11, 0, -1.15]]}], "infrared_active_frequencies_cm-1": [35, 44, 54, 63, 72, 82, 83, 100, 101, 104, 104, 107, 115, 127, 146], "permittivity_that_each_adds": [2.37, 0.92, 19.1, 36.2, 13.0, 1.28, 2.29, 0.18, 0.19, 0.03, 0.12, 0.39, 0.51, 0.19, 0.74], "other_optical_frequencies_cm-1": [42, 42, 55, 56, 65, 77, 95, 108, 111, 112, 144, 161], "highest_polar_longitudinal_frequency_cm-1": 155}, "measured": ["Measured on BiSbTe3 (alloy, R-3m): highest zone-centre phonon 155.5 cm⁻¹ (Raman)."], "ground_state": {"method": "r²SCAN+rVV10", "program": "dft", "energy_above_hull_meV_per_atom": 0, "magnetic_order": "none"}, "notes_on_the_results": {"notes": ["Light that passes straight through the layers has indices of 5.786 and 5.820, which differ by 0.033. The least direct gap is only 0.47 eV in r²SCAN, whose gaps are usually too narrow, and spin–orbit coupling is left out, so the electronic permittivity and the figures that follow from it may be far off.", "For a field straight across the layers the static permittivity is 26.1. Of the 77.5 that the ions add to the mean permittivity, 36.2 comes from the vibration at 63 cm⁻¹ (kinetic energy 54% Sb and 41% Te), 19.1 from that at 54 cm⁻¹ (55% Te and 44% Bi) and 13.0 from that at 72 cm⁻¹ (55% Te and 44% Sb). The lowest vibration that adds 0.1 or more is at 35 cm⁻¹ (41% Bi, 39% Sb and 21% Te), and adds 2.37. The polar vibrations' mean frequency, weighted by what each adds and taken over inverse squares, is 60 cm⁻¹.", "The lowest optical vibration's kinetic energy is 41% Bi, 39% Sb and 21% Te, and the highest one's 46% Sb, 41% Te and 13% Bi.", "Spin–orbit coupling more than halves the gap in r²SCAN+rVV10, so these values, which leave it out, may be far off.", "The structure's symmetry forbids piezoelectricity."]}, "run_times": {"this_property": ["r²SCAN+rVV10 finite-difference Γ-point phonons with their ground state (10 atoms, 120 k-points): 2.5 min on 16 vCPUs (AMD EPYC).", "r²SCAN DFPT permittivity and Born charges with their ground state (10 atoms, 120 k-points, further k-points of its own for the field's response): 3.1 min on 16 vCPUs (AMD EPYC).", "Together these used 90 vCPU-minutes."]}}